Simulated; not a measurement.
{"formula": "NaPO3NH3", "space_group": "P6_3", "property": "point defect", "of": {"defect": "O on N's site"}, "method": {"name": "r²SCAN supercell at one k-point, searched from several starting structures in PBEsol, relaxed in VASP, given its energies by single points in our DFT code, corrected for its size, and set against HSE06's band edges", "program": "VASP 6.6.1 for the supercells' structures, with our DFT code for their energies, our DFT code for the band edges and the permittivity, and pydefect 0.10.1 for the correction", "known_error": "This sort of defect wasn't checked systematically, but donors' levels deeper than 0.1 eV were 0.4 eV from measured ones on average, and anion vacancies' 0.6 eV; formation energies were 0.5 eV off for Schottky and Frenkel pairs, nearly all in halides, and a like calculation of neutral oxygen vacancies was 0.8 eV off. All those tests but the oxygen vacancies' had VASP's energies for the supercells, and not our DFT code's. The cells weren't relaxed again in our DFT code, which would usually change the energies only slightly."}, "notes": ["Charges from +1 to −1 were calculated, in a supercell of 108 atoms whose images lie 9.9 Å apart. There, at one mean-value k-point, away from Γ, VASP relaxed eleven defect structures with PBEsol, and then, with r²SCAN, the best at each charge that the defect held. A relaxation stops, often at its first step in the second functional, once it is predicted to gain under 4 meV more in the first or 8 meV in the second, and that gain is counted. One that runs out of steps may have up to 50 meV left. The size correction (after Kumagai and Oba) uses a static permittivity of 4.4 to 5.6 by axis.", "The remaining notes are on the crystal's structure and ground state.", "The gap in r²SCAN is typically 20 to 30% too narrow, by our tests."], "caution": "Some of these results are doubtful; see the notes after them.", "values": {"host_band_gap_eV": 7.06, "stable_charges": [1, -1], "transition_levels": [{"charges": "+1/-1", "above_valence_band_eV": 3.77, "below_conduction_band_eV": 3.3}], "formation_energy_with_fermi_level_at_valence_band_top_eV": {"+1": -2.08, "-1": 5.45}, "formation_energy_with_fermi_level_in_mid_gap_eV": 1.45, "growth_for_these_energies": {"chemical_potentials_from_elements_at_0_K_eV": {"O": -3.0, "N": -1.03}, "in_equilibrium_with": ["N₂ gas at 1000 K and 1 bar", "solid Na₅P₃O₁₀ from the Materials Project", "solid NaPO₃ from the Materials Project", "solid (NH₄)₄P₂O₇ from the Materials Project"]}, "opposite_growth": {"chemical_potentials_from_elements_at_0_K_eV": {"O": -3.32, "N": -1.03}, "in_equilibrium_with": ["N₂ gas at 1000 K and 1 bar", "elemental P", "solid Na₅P₃O₁₀ from the Materials Project", "solid NaPO₃ from the Materials Project"], "adds_to_formation_energy_eV": 0.32}}, "structure": {"cell": {"a": 5.743, "c": 5.995}, "sites": [["Na", "2a", 0, 0, 0], ["P", "2b", "1/3", "2/3", 0.1901], ["O", "6c", 0.1495, 0.3739, 0.2485], ["N", "2b", "1/3", "2/3", 0.8923], ["H", "6c", 0.1549, 0.6473, 0.8314]], "relaxed_in": "r²SCAN", "starting_structure": "a calculated one from the Materials Project"}, "ground_state": {"method": "r²SCAN", "program": "our DFT code", "energy_above_hull_meV_per_atom": 0, "magnetic_order": "none"}, "notes_on_the_results": {"notes": ["Aligned by the mean electrostatic potential, HSE06's valence-band top lies 0.81 eV below r²SCAN's, and its conduction-band bottom 0.35 eV above r²SCAN's, whose gap is 5.90 eV with the supercell's settings. Unless it is said below, a deep level stays put while those edges move, so its depth changes by that edge's shift.", "The formation energies and levels are from single points in our DFT code with r²SCAN, at the same k-point, on the structures that VASP relaxed: the perfect cell's and the defect's at charges of +1, 0 and −1. The elements' energies are our DFT code's too, as the chemical potentials are. The structures, the spins and the orbitals that decide which states count are VASP's. So are r²SCAN's own gap and band edges above.", "The level (+1/−1) takes more than one electron at once (negative U), and there the charge 0 lies 2.48 eV higher.", "At a charge of +1, it has 3 H at 1.28 to 1.41 Å and 1 P at 1.68 Å, where N had 3 H at 1.04 Å and 1 P at 1.79 Å. At a charge of −1, it has 1 H at 0.99 Å and 1 P at 1.59 Å, where N had 3 H at 1.04 Å and 1 P at 1.79 Å (of which 2 H are now 1.98 to 2.58 Å away), and lies 0.5 Å off the site, and 2 H atoms have moved 1.5 to 1.9 Å off their sites.", "By these energies the crystal can't form from H₂, N₂ and O₂ at 1000 K and 1 bar (−0.71 eV for H, −1.03 eV for N and −1.10 eV for O), so the growth that needs the least of those gases is taken, whether or not it is the best.", "With the Fermi level at the valence-band top, the formation energy is 4.16 eV at a charge of 0. By these runs that charge is never stable.", "With the Fermi level less than 2.08 eV above the valence-band top, or less than 1.61 eV below the conduction-band bottom, its energy is below zero, so it would form until it had pushed the Fermi level back.", "Only the nearest neighbours are listed, so longer bonds may be left out. HSE06 often makes so wide a gap too narrow, by a few tenths of an eV or, in the widest, by over 2 eV, so levels may lie further from one edge or both than is given, and one just inside the true gap may be missed. The edges' error also passes into the formation energies of charged states, and of those with a shallow or localised carrier."]}, "run_times": {"this_property": ["Our DFT code, r²SCAN single point (18 atoms, 4×4×4 k-mesh): 7 s on 4 vCPUs (AMD EPYC).", "Our DFT code, HSE06 single point (18 atoms, 4×4×4 k-mesh): 22 s on 16 vCPUs (AMD EPYC).", "Our DFT code, r²SCAN single point with band energies (18 atoms, 5×5×5 k-mesh, bands at 4 k-points): 12 s on 4 vCPUs (AMD EPYC).", "Our DFT code, r²SCAN DFPT Γ-point phonons, permittivity and Born charges with their ground state (18 atoms, 4×4×4 k-mesh, further k-points of its own for the field's response): 21 s on 16 vCPUs (AMD EPYC).", "pydefect, finite-size charge corrections, 10 runs: 2 to 4 s each on 4 vCPUs, summing to 31 s.", "Our DFT code, r²SCAN single point, 4 runs (108 atoms, 1 k-point): from 25 s (charged cell) to 57 s (spin-polarised) on 4 vCPUs (Intel Xeon), summing to 2.6 min.", "Its runs, timed or not, include those on the perfect crystal, and any on an element, but not those behind its hull of competing phases."]}}